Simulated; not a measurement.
{"formula": "Sr6CaSn(BO3)6", "space_group": "R-3", "property": "Bader charges", "method": {"name": "r²SCAN, with Bader's analysis of the density", "program": "our DFT code", "known_error": "In our tests on over 100 crystals, our DFT code's and VASP's mean charges of an element differed by 0.01 e in the median, and by about 0.3 e at most, in perchlorates, where our DFT code's match a calculation with all the electrons."}, "notes": ["Sites are numbered by element in the order of the structure's list, and are given only where an element's atoms differ by 0.05 e or more.", "A Bader charge is not an oxidation state: in a salt it's usually smaller, and in an alloy it also counts how the atoms share the space.", "Our own script averages the atoms' charges, and gives any maximum of the density on a bond between two like atoms of a non-metal or metalloid to those atoms.", "The values leave out spin–orbit coupling.", "The remaining notes are on the crystal's structure and ground state.", "The gap in r²SCAN is typically 20 to 30% too narrow, by our tests."], "structure": {"cell": {"a": 12.311, "c": 9.202}, "sites": [["Sr", "18f", 0.034, 0.4659, 0.3077], ["Ca", "3a", 0, 0, 0], ["Sn", "3b", 0, 0, 0.5], ["B", "18f", 0.0575, 0.193, 0.2402], ["O", "18f", 0.0092, 0.2637, 0.1881], ["O", "18f", 0.031, 0.8676, 0.1598], ["O", "18f", 0.0362, 0.1586, 0.388]], "relaxed_in": "r²SCAN", "starting_structure": "a calculated one from the Materials Cloud three-dimensional crystals database, as copied in the data set Massive Atomic Diversity"}, "values": {"mean_charges_e": {"Sr": 1.66, "Ca": 1.63, "Sn": 2.61, "B": 2.4, "O": -1.59}, "charges_of_unlike_sites_e": {"O1": -1.61, "O2": -1.61, "O3": -1.54}, "mean_basin_volumes_Å3": {"Sr": 16.5, "Ca": 11.7, "Sn": 9.7, "B": 1.5, "O": 15.1}}, "ground_state": {"method": "r²SCAN", "program": "our DFT code", "energy_above_hull_meV_per_atom": 0, "magnetic_order": "none"}, "run_times": {"this_property": ["Our DFT code, r²SCAN single point with Bader charges (32 atoms, 100 k-points): 17 s on 16 vCPUs (AMD EPYC)."]}}